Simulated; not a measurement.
{"formula": "Ca3Ni7Sn2", "space_group": "R-3m", "property": "electric field gradients and quadrupole couplings", "method": {"name": "r²SCAN", "program": "our DFT code", "known_error": "In our tests on 74 crystals, 83 quadrupole couplings of various elements lay typically 10% from the measured ones, and within 25% four times in five, though small ones can be far off."}, "notes": ["The gradients are for atoms at rest. Vzz is the tensor's principal value of largest size. A coupling is the size of eQVzz/h, for the isotope's tabulated quadrupole moment Q (Stone, IAEA, INDC(NDS)-0833, 2021). A site's number counts its element's sites in the structure's order.", "Spin–orbit coupling is left out, which can move the gradients at and beside Sn. In our tests it moved some heavy elements' by next to nothing, and Bi's in Bi₂Se₃ by over half."], "caution": "Some of these results are doubtful; see the notes after them.", "structure": {"cell": {"a": 5.36, "c": 23.872}, "sites": [["Ca", "3a", 0, 0, 0], ["Ca", "6c", 0, 0, 0.1415], ["Ni", "3b", 0, 0, 0.5], ["Ni", "18h", 0.1582, 0.8418, 0.4186], ["Sn", "6c", 0, 0, 0.3295]], "relaxed_in": "r²SCAN", "starting_structure": "a calculated one from the Alexandria database"}, "values": {"sites": {"Ca1": {"Vzz_1e21_V_per_m2": 1.83, "asymmetry": 0.0, "Vzz_axis": "along c (towards a neighbouring Ca)", "isotope": "43Ca", "quadrupole_coupling_size_MHz": 1.8, "highest_NQR_line_MHz": 0.386}, "Ca2": {"Vzz_1e21_V_per_m2": 0.45, "asymmetry": 0.0, "Vzz_axis": "along c", "isotope": "43Ca", "quadrupole_coupling_size_MHz": 0.444, "highest_NQR_line_MHz": 0.095}, "Ni1": {"Vzz_1e21_V_per_m2": -1.34, "asymmetry": 0.0, "isotope": "61Ni", "quadrupole_coupling_size_MHz": 5.24, "highest_NQR_line_MHz": 2.62}, "Ni2": {"Vzz_1e21_V_per_m2": -1.57, "asymmetry": 0.88, "isotope": "61Ni", "quadrupole_coupling_size_MHz": 6.16, "highest_NQR_line_MHz": 3.45}, "Sn": {"Vzz_1e21_V_per_m2": -13.0, "asymmetry": 0.0}}}, "ground_state": {"method": "r²SCAN", "program": "our DFT code", "energy_above_hull_meV_per_atom": 154, "magnetic_order": "none"}, "notes_on_the_results": {"notes": ["The gradient at Ni1 and Ni2 is less sure than the known error says. In our repeats of gradients over 0.3 × 10²¹ V/m² that passed our other checks, our DFT code's and VASP's sizes differed by over a quarter at 17 of 48 sites of Ni and 12 of 44 of Ir, against 4% of all others.", "At Ni1, Ni2 and Sn, a coarser mesh of k-points may change the gradient by up to a quarter, or by 0.04 × 10²¹ V/m² where it is small.", "Where the asymmetry is near 1, Vzz's sign and axis say little."]}, "run_times": {"this_property": ["Our DFT code, r²SCAN single point with electric field gradients (12 atoms, 1,323 k-points): 26 s on 16 vCPUs (Intel Xeon).", "Our DFT code, r²SCAN single point with electric field gradients (12 atoms, 500 k-points): 56 s on 4 vCPUs (Intel Xeon).", "Together these used 11 vCPU-minutes."]}}